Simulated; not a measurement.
{"formula": "Ti2CS", "space_group": "P6_3/mmc", "property": "sound speeds, the Debye temperature, and rough estimates of the thermal conductivity", "method": {"name": "Christoffel's equation for sound, starting from the crystal as relaxed in revPBE", "program": "dft", "run_in": "revPBE", "by_quantity": ["Debye temperature, longitudinal speed of sound, transverse speed of sound: revPBE, from the elastic constants"], "in_general": "The elastic constants, from strained cells in the ground state's own method, give the speeds and the Debye temperature. Cahill's model gives the conductivity of a glass, and Slack's formula a rough one for the crystal, with no scattering calculated and the anharmonicity guessed from Poisson's ratio. In our test on 51 measured crystals, with r²SCAN's elastic constants, Slack's was typically off by a factor of 2.6, either way. The ground state's own program gives the stresses. Our own scripts fit the elastic constants to them, and apply the published formulas."}, "structure": {"cell": {"a": 3.22, "c": 11.317}, "sites": [["Ti", "4f", "1/3", "2/3", 0.5989], ["C", "2a", 0, 0, 0], ["S", "2c", "1/3", "2/3", 0.25]], "relaxed_in": "revPBE", "starting_structure": "a measured one from the Crystallography Open Database"}, "values": {"longitudinal_sound_speed_of_a_polycrystal_in_km/s": 8.65, "shear_sound_speed_of_a_polycrystal_in_km/s": 5.3, "Debye_mean_of_the_sound_speeds_in_km/s": 5.84, "highest_sound_speed_in_any_direction_in_km/s": 8.92, "lowest_sound_speed_in_any_direction_in_km/s": 4.99, "acoustic_impedance_of_a_polycrystal_in_MRayl": 39.5, "Debye_temperature_from_the_elastic_constants_in_K": 745, "least_lattice_thermal_conductivity_at_300_K_by_Cahill's_model_in_W/(m_K)": 1.43, "lattice_thermal_conductivity_at_300_K_by_Slack's_formula_in_W/(m_K)": null}, "notes_on_the_results": {"notes": ["Sound, from the elastic constants by the DFT code's revPBE: in a polycrystal 8.65 km/s lengthwise and 5.30 in shear, from a bulk modulus of 171 GPa, a shear modulus of 128 GPa and a density of 4.57 g/cm³. Its acoustic impedance is 39.5 MRayl.", "The three waves' speeds in km/s are 8.36, 5.73 and 4.99 along a; 8.64, 5.73 and 5.73 along c. Over all directions they range from 4.99 to 8.92.", "Debye temperature: 745 K, from a mean speed of 5.84 km/s, which is over the single crystal's directions and weights the slowest waves most.", "Cahill's model gives 1.43 W/(m K) at 300 K for the conductivity that its lattice would have as a glass, which is roughly the least that it could have.", "In revPBE it is a metal, whose electrons carry and scatter heat, so Slack's estimate is left out."]}, "run_times": {"this_calculation": ["revPBE relaxation in a fixed cell for the elastic constants, 4 runs (8 atoms, 2,646 k-points): from 10 s (3 steps) to 63 s (4 steps) on 16 vCPUs, summing to 2.2 min."]}}